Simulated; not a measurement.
{"formula": "Zr3Ti2Ga3", "space_group": "P6_3/mcm", "property": "surface energy and work function", "of": {"face": "(1 0 -1 0)", "terminations": ["Zr, with Ti at 0.61 Å beneath it as cut", "ZrGa, with Zr at 1.68 Å beneath it as cut"]}, "method": {"name": "r²SCAN on a slab", "program": "dft", "known_error": "In our r²SCAN tests on four faces of Fe and Ni, work functions were 0.25 to 1.0 eV too low, and Fe's mean surface energy matched measurement; other magnets' are untested."}, "notes": ["The slab was started in the crystal's magnetic order, and no other was tried at the face.", "The surface stress is rough: in our test on one face of a metal, it went from 0.8 to 1.9 N/m with the mesh and the thickness.", "The moments are sizes, for each element's outermost atoms, however deep those lie. Each is within a sphere whose radius is about 0.4 of its atom's shortest bond, so a change in that bond at the face changes the value by that alone.", "The cut breaks 18.4 Zr–Zr (3.36 Å), 9.2 Ti–Ga (2.78 Å), 9.2 Zr–Ga (2.77 Å) and 9.2 Zr–Ti (3.35 Å) bonds per nm², for the two new faces together.", "The slab's two sides differ, so its energy and stress are their means, and any pair of numbers is in the order of the terminations.", "The slab is bare and stoichiometric. A learned potential (PET-OMat) chose its cut and starting positions, from which r²SCAN relaxed it, with its middle held. A reconstruction may have been missed, and no other thickness was tried.", "The remaining notes are on the crystal's structure and ground state.", "r²SCAN can give a metal moments that are too large, or that the real one lacks, and can choose the wrong order."], "caution": "The crystal's structure or ground state is in some doubt; see the notes after the results.", "values": {"mean_surface_energy_J_per_m2": 1.92, "work_function_eV": [3.3, 3.65], "mean_tensile_surface_stress_averaged_over_directions_N_per_m": 1.6, "outer_atoms_move_out_from_slab_middle_A": [{"Zr": -0.2}, {"Zr": -0.09, "Ga": -0.05}], "moment_within_spheres_of_topmost_atoms_μB": [{"Ti": 0.91}, {"Ti": 0.49}], "their_moment_within_spheres_in_the_crystal_μB": [{"Ti": 0.59}, {"Ti": 0.59}]}, "structure": {"cell": {"a": 7.928, "c": 5.491}, "sites": [["Zr", "6g", 0.2443, 0, 0.25], ["Ti", "4d", "1/3", "2/3", 0], ["Ga", "6g", 0.5999, 0, 0.25]], "relaxed_in": "r²SCAN", "starting_structure": "a measured one from the Crystallography Open Database", "slab": {"atoms": 32, "thickness_A": 13.7, "surface_cell": {"a": 5.49, "b": 7.93, "gamma": 90.0}}}, "ground_state": {"method": "r²SCAN", "program": "dft", "energy_above_hull_meV_per_atom": 0, "magnetic_order": "ferromagnetic", "kind_of_order_is_decided_in_this_method": false}, "notes_on_the_results": {"notes": ["The remaining notes are on the crystal's structure and ground state.", "The magnetic order is undecided, since the lowest states are too close to rank with confidence."]}, "run_times": {"this_property": ["The learned potential PET-OMat, first guess at the structure, which DFT may not use (16 atoms): 9 s on 4 vCPUs (Intel Xeon).", "The learned potential PET-OMat, screening and relaxations of candidate slabs, 3 runs (at most 96 atoms): from 72 s (1 face) to 2.8 min (11 faces) on 16 vCPUs (AMD EPYC), summing to 5.2 min.", "r²SCAN relaxation in a fixed cell, 5 runs (spin-polarised, cell with vacuum): from 71 s (32 atoms, 25 k-points, 5 steps) to 11 min (48 atoms, 20 k-points, 7 steps) on 16 vCPUs (AMD EPYC), summing to 19 min.", "r²SCAN single point, 9 runs (spin-polarised): from 27 s (16 atoms, 588 k-points) to 9.7 min (48 atoms, 42 k-points, cell with vacuum) on 16 vCPUs (AMD EPYC), summing to 26 min.", "Together these used 13 vCPU-hours.", "These runs were for 5 cuts of its faces together."]}}